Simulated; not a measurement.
{"formula": "Na3Np3ZrS8", "space_group": "R-3m", "property": "electric field gradients and quadrupole couplings", "method": {"name": "r²SCAN", "program": "dft", "known_error": "In our tests on 74 crystals, none a known magnet or with a U, 83 quadrupole couplings lay typically 10% from the measured ones, but small ones can be far off, and in four salts with nearly degenerate d orbitals Fe's Mössbauer splittings were mostly 1.6 to 3 times too large."}, "notes": ["The gradients are for atoms at rest. Vzz is the tensor's principal value of largest size. A coupling is the size of eQVzz/h, for the isotope's tabulated quadrupole moment Q (Stone, IAEA, INDC(NDS)-0833, 2021). A site's number counts its element's sites in the structure's order.", "Spin–orbit coupling is left out, which can move the gradients at and beside Np. In our tests it moved some heavy elements' by next to nothing, and Bi's in Bi₂Se₃ by over half.", "The gradients are those of the magnetic state, whose order, uneven filling of the orbitals or slight distortion can give a site a gradient or an asymmetry that the structure's symmetry forbids. Where it makes a site's atoms differ, the largest is given. An NQR line leaves out the hyperfine field of that order, which would split it.", "The remaining notes are on the crystal's structure and ground state.", "A partly filled 5f shell has several states in r²SCAN, and a calculation can end in one that is up to 0.1 eV per atom above the lowest, with another gap and another ranking of the magnetic orders.", "The ground state's moments on neptunium are the spins alone, without the orbital moments that spin–orbit coupling brings. The real moments on neptunium, and their order, may be quite different, or they may vanish.", "r²SCAN puts the filled 5f levels of neptunium too high and the empty ones too low, so the real gap may be much wider than r²SCAN's.", "With spin–orbit coupling a gap in r²SCAN is usually too narrow, so it needn't be nearer the real one than the gap without.", "r²SCAN can choose the wrong magnetic order, or give one to a crystal that really has none."], "caution": "Some of these results are doubtful; see the notes after them.", "structure": {"cell": {"a": 8.058, "c": 19.859}, "sites": [["Na", "9d", 0.5, 0, 0.5], ["Np", "9e", 0.5, 0, 0], ["Zr", "3a", 0, 0, 0], ["S", "6c", 0, 0, 0.2556], ["S", "18h", 0.155, 0.845, 0.0731]], "relaxed_in": "r²SCAN", "starting_structure": "a calculated one from the Alexandria database"}, "values": {"sites": {"Na": {"Vzz_1e21_V_per_m2": -0.181, "asymmetry": 0.49, "Vzz_axis": "at 44° to its shortest bond (to S)", "isotope": "23Na", "quadrupole_coupling_size_MHz": 0.455, "highest_NQR_line_MHz": 0.236}, "Np": {"Vzz_1e21_V_per_m2": null}, "Zr": {"Vzz_1e21_V_per_m2": 0.59, "asymmetry": 0.0, "isotope": "91Zr", "quadrupole_coupling_size_MHz": 2.5, "highest_NQR_line_MHz": 0.749}, "S1": {"Vzz_1e21_V_per_m2": 1.1, "asymmetry": 0.0, "isotope": "33S", "quadrupole_coupling_size_MHz": 1.85, "highest_NQR_line_MHz": 0.926}, "S2": {"Vzz_1e21_V_per_m2": 0.95, "asymmetry": 0.81, "isotope": "33S", "quadrupole_coupling_size_MHz": 1.59, "highest_NQR_line_MHz": 0.879}}}, "ground_state": {"method": "r²SCAN", "program": "dft", "energy_above_hull_meV_per_atom": 13, "magnetic_order": "ferromagnetic", "kind_of_order_is_decided_in_this_method": false}, "notes_on_the_results": {"notes": ["In 10²¹ V/m², Vzz comes out as +20.2 (asymmetry 0.14) at Np. That isn't given as a value, since the f shell may be partly filled, and this calculation can't be relied on for which of its orbitals are filled.", "Where the asymmetry is near 1, Vzz's sign and axis say little.", "The remaining notes are on the crystal's structure and ground state.", "The magnetic order is undecided, since the lowest states are too close to rank with confidence.", "The gap depends on the order: in r²SCAN and on the same k-points, another state, with opposed spins and no net moment, has a gap that is 0.09 eV wider."]}, "run_times": {"this_property": ["r²SCAN single point with electric field gradients (15 atoms, 128 k-points, spin-polarised): 79 s on 16 vCPUs (Intel Xeon)."]}}